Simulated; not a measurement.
{"formula": "YbTcSi2O7", "space_group": "C2", "property": "Bader charges", "method": {"name": "r²SCAN, with Bader's analysis of the density", "program": "our DFT code", "known_error": "In our tests on over 100 crystals, our DFT code's and VASP's mean charges of an element differed by 0.01 e in the median, and by about 0.3 e at most, in perchlorates, where our DFT code's match a calculation with all the electrons."}, "notes": ["Sites are numbered by element in the order of the structure's list, and are given only where an element's atoms differ by 0.05 e or more.", "A Bader charge is not an oxidation state: in a salt it's usually smaller, and in an alloy it also counts how the atoms share the space.", "Our own script averages the atoms' charges, and gives any maximum of the density on a bond between two like atoms of a non-metal or metalloid to those atoms.", "The values leave out spin–orbit coupling.", "The remaining notes are on the crystal's structure and ground state.", "r²SCAN binds trivalent Yb too weakly, by about 0.6 eV for each Yb atom beyond its usual error, and divalent YbCl₂ by 0.4, in our tests against measurement. It also puts Yb's filled 4f levels too high, which narrows the gap of a compound of divalent Yb or closes it.", "Beside the open 4f shell of trivalent Ce, Eu or Yb, the gap in r²SCAN usually opens at the 4f levels, and was 4 to 8 times too narrow in our tests on five oxides.", "r²SCAN can choose the wrong magnetic order, or give one to a crystal that really has none."], "values": {"mean_charges_e": {"Yb": 1.98, "Tc": 2.01, "Si": 3.32, "O": -1.52}, "charges_of_unlike_sites_e": {"O1": -1.69, "O2": -1.48, "O3": -1.52, "O4": -1.47}, "mean_basin_volumes_Å3": {"Yb": 13.5, "Tc": 12.0, "Si": 2.8, "O": 14.2}}, "structure": {"cell": {"a": 6.719, "b": 8.471, "c": 4.653, "beta": 100.6}, "sites": [["Yb", "2a", 0, 0, 0], ["Tc", "2a", 0, 0.6196, 0], ["Si", "4c", 0.2149, 0.2888, 0.4165], ["O", "2b", 0, 0.2296, 0.5], ["O", "4c", 0.1252, 0.7979, 0.2768], ["O", "4c", 0.1993, 0.4525, 0.2356], ["O", "4c", 0.2325, 0.642, 0.785]], "relaxed_in": "r²SCAN", "starting_structure": "a calculated one from the Open Quantum Materials Database"}, "ground_state": {"method": "r²SCAN", "program": "our DFT code", "energy_above_hull_meV_per_atom": 72, "magnetic_order": "antiferromagnetic"}, "run_times": {"this_property": ["Our DFT code, r²SCAN single point with Bader charges (22 atoms, 192 k-points, spin-polarised): 1.9 min on 16 vCPUs (Intel Xeon)."]}}